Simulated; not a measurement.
{"formula": "SrPtZnGe2", "space_group": "I-4m2", "property": "electric field gradients and quadrupole couplings", "method": {"name": "r²SCAN", "program": "dft", "known_error": "These runs use's own PAW data, which differ from the ground state's."}, "notes": ["The gradients are for atoms at rest. Vzz is the tensor's principal value of largest size. A coupling is the size of eQVzz/h, for the isotope's tabulated quadrupole moment Q (Stone, IAEA, INDC(NDS)-0833, 2021).", "Spin–orbit coupling is left out, which can move the gradients at and beside Pt. In our tests it moved some heavy elements' by next to nothing, and Bi's in Bi₂Se₃ by over half.", "We haven't compared a gradient at Pt with measurement, so the known error doesn't cover it."], "caution": "Some of these results are doubtful; see the notes after them.", "values": {"sites": {"Sr": {"Vzz_1e21_V_per_m2": -0.61, "asymmetry": 0.0, "isotope": "87Sr", "quadrupole_coupling_size_MHz": 4.49, "highest_NQR_line_MHz": 0.748}, "Pt": {"Vzz_1e21_V_per_m2": -2.09, "asymmetry": 0.0, "Vzz_axis": "along c"}, "Zn": {"Vzz_1e21_V_per_m2": -1.06, "asymmetry": 0.0, "isotope": "67Zn", "quadrupole_coupling_size_MHz": 3.11, "highest_NQR_line_MHz": 0.934}, "Ge": {"Vzz_1e21_V_per_m2": 5.65, "asymmetry": 0.14, "isotope": "73Ge", "quadrupole_coupling_size_MHz": 26.8, "highest_NQR_line_MHz": 4.46}}}, "structure": {"cell": {"a": 4.306, "c": 10.629}, "sites": [["Sr", "2a", 0, 0, 0], ["Pt", "2c", 0, 0.5, 0.25], ["Zn", "2d", 0, 0.5, 0.75], ["Ge", "4e", 0, 0, 0.3784]], "relaxed_in": "r²SCAN", "starting_structure": "a calculated one from the Alexandria database"}, "ground_state": {"method": "r²SCAN", "program": "dft", "energy_above_hull_meV_per_atom": 41, "magnetic_order": "none"}, "notes_on_the_results": {"notes": ["At Pt, a coarser mesh of k-points changes the gradient by 6%.", "By Löwdin's projections in the DFT code, Pt's d orbitals hold 9.09 electrons, and dxy + dx²−y² − (dxz + dyz)/2 − dz² is +0.07, with z along the axis of Vzz. These counts move charge from anions to cations, so they compare only between sites with like neighbours, and to about 0.03 electron. A positive imbalance makes Vzz more positive, but uneven p orbitals, which aren't counted, often outweigh it.", "The gradient at Pt is what is left of large parts that cancel.", "At Sr, Zn and Ge, a coarser mesh of k-points may change the gradient by up to a quarter, or by 0.04 × 10²¹ V/m² where it is small."]}, "run_times": {"this_property": ["r²SCAN single point with electric field gradients (5 atoms, 4,000 k-points): 60 s on 4 vCPUs (Intel Xeon).", "r²SCAN single point with electric field gradients on a coarser k-mesh as a check (5 atoms, 1,944 k-points): 18 s on 4 vCPUs (Intel Xeon).", "r²SCAN single point (5 atoms, 864 k-points): 16 s on 4 vCPUs (AMD EPYC).", "Together these used 6.3 vCPU-minutes."]}}